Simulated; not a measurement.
{"series": "Guests making the same hops into vacancies of amorphous W₃₉Si₂₃N₃₈, in which only the guest changes", "guest": "Y", "host": "amorphous W₃₉Si₂₃N₃₈", "what": "One Y atom on a site of W, hopping into a vacancy of that site's element beside it. A real glass needn't diffuse by vacancies, which can close up, above all when it's warm.", "method": "Plane-wave PAW DFT in our DFT code, in neutral cells at the host's own lattice, with a Gaussian smearing of 0.1 eV and no vibrational terms. r²SCAN relaxed the atoms to about 0.025 eV/Å, and ran climbing-image elastic bands to 0.06, at the one k-point (¼, ¼, ¼) and without the program's default test that a top has only one unstable direction. Its energies are single points with a search for lower electronic states, on a shifted 2×2×2 mesh, with a smooth cutoff centred on 510 eV, and are extrapolated to no smearing. PBEsol and RPBE have the same structures, scaled to the host's volume in that functional, with no relaxation or search of their own, so a very low barrier can come out negative. They start from r²SCAN's state, or for a foreign guest from V to Ni afresh, with a moment on it.", "search": "The learned potential PET-MAD-S 1.6 tried 24 random vacancies, each with up to three of its nearest like atoms. 21 stayed open at both ends of a hop with a barrier, and each took its easiest such hop. r²SCAN ran 12 of them for the host's own atom, and these are among those that it confirmed. So they aren't a fair sample of all its sites, and probably favour that atom over a guest. A guest starts from that atom's band. The potential also relaxed three bowed paths for it, and r²SCAN ran the lowest that went another way, if that was about as low. Other neighbours' hops, and the vacancy's way back round the guest, weren't tried.", "definitions": "The substitution energy is that of exchanging a host atom for the guest, with both elements as reservoirs. It and the binding count from any lower state to which the host relaxed once its atom was put back (host_settled_by_eV). A vacancy's formation energy is against its own element too. The binding is positive where the guest makes the vacancy cheaper to form. The barrier is the path's top over its start. The activation over the host's own atom is the guest's barrier, less that atom's on the same hop and less the binding. An element's reference is its crystal, relaxed in each functional: hexagonal close-packed Y (μB an atom: 0.7 in r²SCAN, though the real metal is no magnet); body-centred cubic W. A rate is (kT/h) exp(−barrier/kT), with that prefactor assumed, for a guest that is already at the start. It ignores the hop back, and so is no rate of diffusion. Neighbours lie within 0.45 Å of the sum of the two covalent radii. Charges and volumes are Bader's, and are null where the program warned of unstable basins at or beside the guest, and for Be, whose charges proved erratic. Moments are Hirshfeld's, and in a host that is otherwise no magnet a small one on the cell alone may be an artefact. atoms_near lists those within 3.6 Å of the guest, by their x, y and z from it in Å. band is at the one k-point, and gives each image's distance of the guest from its start in Å, and its energy in eV. Of the other bands, an unfinished one was usually stopped as too high, so its top is no saddle, and one to no well ends under 0.05 eV below its top. band's_warnings are the program's own codes. estimated_change_at_a_relaxed_volume_eV comes from the pressures and the bulk modulus, and isn't included in any value.", "lab_check": "This sort of host hasn't been checked. In metallic glasses, changes between guests in the main method's mean activation over the host's own atom missed those in measured activation energies of diffusion by 105% of their size.", "known_errors": "Sites differ, and one guest's barriers in one host scatter by a median 60% of their mean. A missed path leaves a barrier too high. Twice as many bowed paths from another seed moved 48 barriers by a mean of 0.000 eV (0.0% of their mean size). Going from the one k-point to the mesh moved 1309 barriers of voids and vacancies by a mean of 0.05 eV (5% of their mean size), and a 3×3×3 mesh then moved 16 voids' barriers by a mean of 0.02 eV (1% of their mean size). VASP's r²SCAN, on the same structures, differed from 23 barriers by a mean of 0.005 eV (0.5% of their mean size). The test of a top's order left 13 voids' barriers unchanged, 12 of them in metallic glasses. Three more, in trial cells of nitrides, gave no comparison, as the repeat found a lower start. No larger cell was tried.", "the_host": {"cells": "3 periodic cells with no surface, chosen from four or five for a low energy and no strong Bragg peak, though so small a cell can be partly ordered or demixed. Learned potentials quenched them from the melt (NEP89, under 1 GPa, at about 7 and 30 K/ps), with springs to keep hot anions from pairing. The learned PET-MAD-S 1.6 annealed each briefly and kept whichever of 330 or more local disturbances, swaps of unlike atoms among them, lowered it, and r²SCAN relaxed it to about zero stress. Such a glass can still settle further, and a deposited film can be more porous, less pure or crystalline.", "atoms_in_a_cell": {"N": 43, "Si": 26, "W": 43}, "in_r²SCAN_without_spin": {"density_g_cm3": 10.99, "one_cell's_rough_bulk_modulus_GPa": 190, "states_at_the_Fermi_level_per_eV_and_atom": 0.27, "mean_Bader_charges_e": {"N": -1.89, "Si": 1.61, "W": 0.91}}}, "over_the_hops": {"on_W_sites": {"substitution_energy_eV": {"count": 4, "mean": {"r²SCAN": -1.43, "PBEsol": -1.38, "RPBE": -1.29}, "r²SCAN's_range": [-3.13, 0.09], "r²SCAN's_standard_error": 0.85, "methods'_agreement_beyond_0.05_eV": {"on_each_member's_sign": {"agree": 2, "disagree": 0, "too_close_to_tell": 2}, "on_each_pair's_order": {"agree": 6, "disagree": 0}}}, "activation_over_the_host's_own_atom_eV": {"count": 2, "mean": {"r²SCAN": -0.58, "PBEsol": -0.63, "RPBE": -0.58}, "r²SCAN's_range": [-1.8, 0.64], "r²SCAN's_standard_error": 1.22, "methods'_agreement_beyond_0.05_eV": {"on_each_member's_sign": {"agree": 2, "disagree": 0}, "on_each_pair's_order": {"agree": 1, "disagree": 0}}}}}, "hops": [{"hop": 1, "cell": 1, "between_sites_of": "W", "substitution_energy_eV": {"r²SCAN": -3.13, "PBEsol": -2.95, "RPBE": -2.84}, "activation_over_the_host's_own_atom_eV": {"r²SCAN": 0.64, "PBEsol": 0.71, "RPBE": 0.56}, "barrier_of_the_host's_own_atom_eV": {"r²SCAN": 1.34, "PBEsol": 1.42, "RPBE": 1.16}, "vacancy's_formation_energy_with_no_guest_eV": {"PBEsol": 0.91, "RPBE": 0.62}, "in_r²SCAN": {"with_no_vacancy": {"distance_from_the_site_Å": 0.4, "neighbours": {"N": {"count": 3, "shortest_Å": 2.22, "mean_Å": 2.34}, "Si": {"count": 3, "shortest_Å": 2.79, "mean_Å": 2.95}, "W": {"count": 10, "shortest_Å": 2.94, "mean_Å": 3.36}}, "charge_e": 1.76, "volume_Å³": 13.2, "moment_μB": 0.0}, "at_the_start": {"neighbours": {"N": {"count": 3, "shortest_Å": 2.29, "mean_Å": 2.36}, "Si": {"count": 3, "shortest_Å": 2.72, "mean_Å": 2.91}, "W": {"count": 9, "shortest_Å": 3.03, "mean_Å": 3.42}}, "charge_e": 1.79, "volume_Å³": 13.5, "moment_μB": 0.0, "atoms_near": "N 0.60 -2.19 -0.30; N -1.69 1.18 1.17; N -0.79 -0.36 -2.24; Si 2.27 1.24 0.85; Si -0.67 1.45 -2.27; W -0.20 -2.56 1.60; W -2.44 -0.68 1.68; N -2.95 -0.80 -0.44; W 1.84 -0.63 2.44; W 1.10 2.79 -0.92; Si -2.30 -1.17 -1.94; W -1.90 2.79 0.17; N -2.14 2.22 -1.78"}, "at_the_top": {"neighbours": {"N": {"count": 2, "shortest_Å": 2.23, "mean_Å": 2.38}, "Si": {"count": 3, "shortest_Å": 2.77, "mean_Å": 3.01}, "W": {"count": 9, "shortest_Å": 2.83, "mean_Å": 3.34}}, "charge_e": 1.72, "volume_Å³": 14.4, "moment_μB": 0.0, "atoms_near": "N -2.20 0.39 0.05; N 0.37 -0.21 2.50; Si 2.76 0.25 -0.07; W 1.90 -1.48 1.48; W 0.76 2.01 -2.15; Si 0.11 3.10 -0.10; W -2.67 -1.51 0.62; W -2.16 2.11 -0.81; Si -0.86 0.40 -3.02; N 0.31 -2.87 -1.31; W -0.88 -1.76 2.51; W -0.38 -3.33 0.49; W -2.92 0.98 1.83"}, "moving_most_across_the_top": "the guest", "at_the_end": {"neighbours": {"N": {"count": 3, "shortest_Å": 2.21, "mean_Å": 2.46}, "Si": {"count": 2, "shortest_Å": 2.67, "mean_Å": 2.73}, "W": {"count": 11, "shortest_Å": 2.99, "mean_Å": 3.23}}, "charge_e": 1.65, "volume_Å³": 13.0, "moment_μB": 0.0}, "jump_Å": 2.33, "neighbours_left_behind": 7, "other_atoms_that_moved_over_1_Å": [], "band": [[0.0, 0.0], [0.1, 0.03], [0.5], [1.4, 1.68], [1.9, 1.52], [2.2, 1.47], [2.3, 1.42]], "moved_with_spin": false, "rise_in_the_cell's_pressure_from_start_to_top_GPa": 1.31, "estimated_change_at_a_relaxed_volume_eV": {"barrier": -0.08}}}, {"hop": 2, "cell": 1, "between_sites_of": "W", "no_binding": "Beside the vacancy the guest led to an arrangement that is lower for the host's own atom too, and that gain would count as binding.", "doubts": ["Some of these results are doubtful; see the notes after them."], "substitution_energy_eV": {"r²SCAN": -2.66, "PBEsol": -2.51, "RPBE": -2.39}, "barrier_of_the_host's_own_atom_eV": {"r²SCAN": 1.41, "PBEsol": 1.29, "RPBE": 1.21}, "in_r²SCAN": {"with_no_vacancy": {"distance_from_the_site_Å": 0.5, "neighbours": {"N": {"count": 5, "shortest_Å": 2.26, "mean_Å": 2.53}, "Si": {"count": 4, "shortest_Å": 2.77, "mean_Å": 3.14}, "W": {"count": 6, "shortest_Å": 2.97, "mean_Å": 3.24}}, "charge_e": 1.79, "volume_Å³": 13.6, "moment_μB": 0.0}, "at_the_start": {"neighbours": {"N": {"count": 4, "shortest_Å": 2.51, "mean_Å": 2.63}, "Si": {"count": 5, "shortest_Å": 2.98, "mean_Å": 3.2}, "W": {"count": 5, "shortest_Å": 2.95, "mean_Å": 3.1}}, "charge_e": 1.72, "volume_Å³": 14.7, "moment_μB": 0.0}, "at_the_top": {"neighbours": {"N": {"count": 2, "shortest_Å": 2.25, "mean_Å": 2.39}, "Si": {"count": 4, "shortest_Å": 2.75, "mean_Å": 3.07}, "W": {"count": 4, "shortest_Å": 2.92, "mean_Å": 3.17}}, "charge_e": 1.72, "volume_Å³": 15.9, "moment_μB": 0.0}, "moving_most_across_the_top": "the guest", "at_the_end": {"neighbours": {"N": {"count": 2, "shortest_Å": 2.16, "mean_Å": 2.37}, "Si": {"count": 5, "shortest_Å": 2.63, "mean_Å": 2.92}, "W": {"count": 6, "shortest_Å": 2.73, "mean_Å": 3.36}}, "charge_e": 1.63, "volume_Å³": 14.5, "moment_μB": 0.0}, "jump_Å": 1.85, "neighbours_left_behind": 6, "other_atoms_that_moved_over_1_Å": ["N 1.5"], "band": [[0.0, 0.0], [0.0, 0.27], [0.1, 0.64], [0.2, 0.83], [0.1, 1.09], [0.2, 1.45], [0.7, 1.83], [1.2, 1.95], [1.5, 1.91], [1.8, 1.77], [1.9, 1.66]], "moved_with_spin": false, "rise_in_the_cell's_pressure_from_start_to_top_GPa": 2.77, "estimated_change_at_a_relaxed_volume_eV": {"barrier": -0.09}}, "notes_on_the_results": {"doubts": ["At the start, a host atom lies over 1 Å from its place in the hop of the host's own atom."]}}, {"hop": 3, "cell": 2, "between_sites_of": "W", "no_barrier": "From both sites the guest relaxed to within 1 Å of one place, so it makes no hop between them.", "no_binding": "The guest's places with and without the vacancy are 1.2 Å apart, so the difference between two sites might count as binding.", "doubts": ["At the start, the guest lies over 1 Å from its place in the hop of the host's own atom."], "substitution_energy_eV": {"r²SCAN": -0.04, "PBEsol": -0.11, "RPBE": -0.03}, "barrier_of_the_host's_own_atom_eV": {"r²SCAN": 0.93, "PBEsol": 0.76, "RPBE": 0.6}, "vacancy's_formation_energy_with_no_guest_eV": {"r²SCAN": 1.03, "PBEsol": 1.45, "RPBE": 1.05}, "in_r²SCAN": {"with_no_vacancy": {"distance_from_the_site_Å": 0.2, "neighbours": {"N": {"count": 2, "shortest_Å": 2.34, "mean_Å": 2.35}, "Si": {"count": 3, "shortest_Å": 2.64, "mean_Å": 2.72}, "W": {"count": 10, "shortest_Å": 2.81, "mean_Å": 3.17}}, "charge_e": 1.53, "volume_Å³": 12.6, "moment_μB": 0.0}, "at_the_start": {"neighbours": {"N": {"count": 3, "shortest_Å": 2.43, "mean_Å": 2.66}, "Si": {"count": 4, "shortest_Å": 2.72, "mean_Å": 3.02}, "W": {"count": 11, "shortest_Å": 3.09, "mean_Å": 3.37}}, "charge_e": null, "moment_μB": 0.0, "atoms_near": "N 1.42 1.04 1.68; N -1.11 -0.69 2.23; Si -2.44 1.00 -0.65; N 0.28 1.94 -2.21; Si 2.94 0.43 -0.38; W -0.34 1.01 2.90; W 2.13 -0.85 2.08; W -0.95 0.46 -2.91; W 1.71 -2.52 -0.73; Si -0.60 -3.10 0.01; W 0.98 2.86 0.99; Si 1.56 -0.88 -2.66; W -0.56 -2.18 -2.29; W -1.76 2.74 0.97; W -2.98 -0.27 1.68"}}}, {"hop": 4, "cell": 3, "between_sites_of": "W", "substitution_energy_eV": {"r²SCAN": 0.09, "PBEsol": 0.04, "RPBE": 0.12}, "activation_over_the_host's_own_atom_eV": {"r²SCAN": -1.8, "PBEsol": -1.98, "RPBE": -1.72}, "barrier_of_the_host's_own_atom_eV": {"r²SCAN": 2.19, "PBEsol": 2.25, "RPBE": 2.16}, "in_r²SCAN": {"with_no_vacancy": {"distance_from_the_site_Å": 0.2, "neighbours": {"N": {"count": 3, "shortest_Å": 2.2, "mean_Å": 2.41}, "Si": {"count": 4, "shortest_Å": 2.75, "mean_Å": 2.87}, "W": {"count": 8, "shortest_Å": 2.8, "mean_Å": 3.07}}, "charge_e": 1.58, "volume_Å³": 12.3, "moment_μB": 0.0, "cell's_moment_μB": 0.3}, "at_the_start": {"neighbours": {"N": {"count": 3, "shortest_Å": 2.19, "mean_Å": 2.4}, "Si": {"count": 4, "shortest_Å": 2.73, "mean_Å": 2.89}, "W": {"count": 7, "shortest_Å": 2.9, "mean_Å": 3.14}}, "charge_e": 1.63, "volume_Å³": 13.0, "moment_μB": 0.0, "atoms_near": "N -0.49 -0.02 2.14; N -1.01 -1.83 -0.99; N -2.69 0.01 0.22; Si 0.48 -2.65 -0.43; Si 1.88 0.94 -1.81; Si -2.10 -0.50 1.82; W -0.75 1.57 -2.33; W 1.06 0.97 2.60; W -2.24 -0.53 -1.90; W 2.99 0.42 0.48; W -0.78 3.04 0.37; Si 1.73 2.72 0.06; W 0.34 -1.56 -2.94; N -2.26 -2.16 1.59; W -3.02 1.89 -0.34"}, "at_the_top": {"neighbours": {"N": {"count": 3, "shortest_Å": 2.21, "mean_Å": 2.32}, "Si": {"count": 3, "shortest_Å": 2.52, "mean_Å": 2.82}, "W": {"count": 8, "shortest_Å": 2.86, "mean_Å": 3.47}}, "charge_e": 1.77, "volume_Å³": 13.8, "moment_μB": 0.0, "atoms_near": "N -1.19 1.26 1.37; N -1.50 -1.21 -1.29; N 2.17 -0.83 0.68; Si -0.11 -2.35 -0.91; W 2.60 1.20 0.08; Si 1.30 1.54 -2.11; W 0.52 1.94 2.16; Si -2.67 0.38 1.35; N -2.66 -1.34 1.29; W -0.18 -0.91 -3.30; W -2.73 0.08 -2.13; W -1.21 2.08 -2.54; Si 1.20 3.38 -0.25"}, "moving_most_across_the_top": "the guest", "at_the_end": {"neighbours": {"N": {"count": 6, "shortest_Å": 2.3, "mean_Å": 2.46}, "Si": {"count": 4, "shortest_Å": 2.77, "mean_Å": 3.04}, "W": {"count": 6, "shortest_Å": 3.25, "mean_Å": 3.39}}, "charge_e": 2.0, "volume_Å³": 13.1, "moment_μB": 0.0}, "jump_Å": 2.56, "neighbours_left_behind": 8, "other_atoms_that_moved_over_1_Å": ["Si 2.8"], "band": [[0.0, 0.0], [0.5, 0.07], [0.8, -0.58], [0.6, 0.06], [0.9, 0.33], [2.0, -1.54], [2.4, -2.51], [2.5, -2.77], [2.5, -3.41], [2.5, -4.23], [2.6, -4.88]], "band's_warnings": ["neb_end_point"], "moved_with_spin": false, "rise_in_the_cell's_pressure_from_start_to_top_GPa": -0.84, "estimated_change_at_a_relaxed_volume_eV": {"barrier": 0.03}}, "notes_on_the_results": {"doubts": ["At the end, a host atom lies over 1 Å from its place in the hop of the host's own atom."]}}], "run_times": ["r²SCAN relaxations and elastic bands in our DFT code, for a hop into a vacancy, 4 runs (111 atoms): 34 to 45 s each on one H200.", "searches for lower electronic states, and single points in r²SCAN, PBEsol and RPBE, in our DFT code, 6 runs (111 to 112 atoms): 32 to 93 s each on one H200.", "a search for paths on the learned potential PET-MAD-S 1.6, 4 runs (111 atoms): 357 to 539 s each on 4 vCPUs (Intel Xeon).", "r²SCAN relaxations and elastic bands in our DFT code, for a hop into a vacancy, 4 runs (111 atoms): 21 to 91 s each on one H100.", "searches for lower electronic states, and single points in r²SCAN, PBEsol and RPBE, in our DFT code, 9 runs (111 to 112 atoms): 30 to 107 s each on one H100.", "r²SCAN relaxations in our DFT code, of a guest on the host's site, 4 runs (112 atoms): 136 to 242 s each on 8 vCPUs (AMD EPYC 9755).", "r²SCAN relaxation of an element's crystal in our DFT code, 2 runs (1 to 2 atoms): 9 to 22 s each on 8 vCPUs (AMD EPYC).", "PBEsol relaxation of an element's crystal in our DFT code, 2 runs (1 to 2 atoms): 7 to 14 s each on 8 vCPUs (AMD EPYC).", "RPBE relaxation of an element's crystal in our DFT code, 2 runs (1 to 2 atoms): 8 to 13 s each on 8 vCPUs (AMD EPYC)."]}